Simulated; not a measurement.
{"formula": "Fe3P", "space_group": "I-4", "property": "the elastic constants, and the bulk, shear and Young's moduli", "method": {"name": "small strains, starting from the crystal as relaxed in r²SCAN", "program": "VASP 6.6.1", "run_in": "r²SCAN", "as_run": ["VASP strained the relaxed crystal, in r²SCAN."], "in_general": "The cell is strained slightly along each independent direction, its atoms are relaxed, and the elastic constants are read from the stresses, in the ground state's own method and magnetic order. The moduli are Hill's means for a dense polycrystal at 0 K. They say how a perfect crystal gives at first, and nothing of when it yields or breaks. Our DFT code, VASP or ABINIT gives the forces and stresses, and our own scripts fit the constants to them. Outside our DFT code they also relax the atoms, and they correct VASP's stress for its cutoff."}, "notes": ["VASP strained the relaxed crystal, in r²SCAN."], "structure": {"cell": {"a": 9.109, "c": 4.372}, "sites": [["Fe", "8g", 0.0129, 0.1418, 0.2467], ["Fe", "8g", 0.0852, 0.5993, 0.0123], ["Fe", "8g", 0.1847, 0.7125, 0.49], ["P", "8g", 0.0265, 0.2084, 0.7448]], "relaxed_in": "r²SCAN", "starting_structure": "a calculated one from the Materials Project"}, "values": {"bulk_modulus_in_GPa": null, "shear_modulus_in_GPa": null, "Young's_modulus_in_GPa": null}, "notes_on_the_results": {"notes": ["Stiffness: no result. A strained cell's calculation didn't finish."]}, "run_times": {"this_calculation": ["The learned potential PET-OMat, finite-difference Hessian to precondition DFT's relaxation, 3 runs (16 atoms): 9 to 13 s each on 4 vCPUs (AMD EPYC), summing to 32 s.", "VASP, r²SCAN relaxation in a fixed cell for the elastic constants, 2 runs (16 atoms, 10×10×10 k-mesh, spin-polarised, 6 steps): 5.6 h each on 32 vCPUs (AMD EPYC).", "VASP, r²SCAN relaxation in a fixed cell for the elastic constants, unfinished (16 atoms, 10×10×10 k-mesh, spin-polarised): 10 h on 32 vCPUs (AMD EPYC).", "Together these used 679 vCPU-hours."]}}